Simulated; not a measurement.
{"material": "Cmcm ZrSi₂(010) on Fm-3m HfC(100)", "family": "joints between two conductors", "design": {"substrate": "HfC", "film": "ZrSi2", "fit": 1}, "method": "One abrupt interface between two stoichiometric slabs in vacuum, at 0 K, with the film strained to the substrate. Indices are on the axes of each space group's standard setting. Each crystal was relaxed beforehand in r²SCAN+rVV10 in VASP. The learned potential PET-MAD ranked its faces and endings, and with D3 chose the arrangement, and but for magnetic metals and some other magnets set the film's thinning and inner displacements and each slab's far face, which DFT holds as they are. r²SCAN+rVV10 in our DFT code (PAW, 480 eV, dipole correction) relaxed up to 6 Å on each side of the interface, and the same atoms of each slab alone, for up to three pairs of endings. The values are those of the pair with the highest work of separation less the cost of its two cuts, which is the potential's less what the bare slabs gain in DFT.", "check_against_measurements": {"summary": "The works were compared with published values for 30 pairs. The 6 pairs of solid elements, whose values rest on estimated surface energies, were 0.27 J/m² off (root mean square), but the 24 of a metal on a carbide, nitride or boride, mostly measured as liquid drops and then raised by 28% (the median by which the solid metals' calculated surface energies exceed their liquids' measured surface tensions), were 1.3 J/m² too high on average, and their differences hardly beat predicting none (1.15 against 1.26 J/m²). The work functions of 41 faces, nearly all of elements, were 0.31 eV off, and 0.11 eV too low on average. Works between other compounds, and the distance, are unchecked. About a fifth of the library was added after this comparison: most of its magnets, ordered alloys and semimetals, every crystal of over 24 atoms, and those with Pr, Nd or a noble gas.", "properties": {"work of separation": {"bar": "missed, with an error in a change of 1.18 J/m², against a bar of 0.45 and 1.44 for predicting no change", "least_change_taken_as_resolved": "1.45 J/m²"}, "contact potential": {"bar": "missed, with an error in a change of 0.41 eV, against a bar of 0.30 and 0.82 for predicting no change", "least_change_taken_as_resolved": "0.45 eV"}}}, "warnings": ["Nothing tests how far the two crystals would react in time, or whether this interface could be grown. Other faces, endings or oxygen contents can give very different values."], "substrate": {"formula": "HfC", "space_group": "Fm-3m", "lattice_lengths_A": [4.632, 4.632, 4.632], "face": "(100)", "cells_in_the_ending": 1, "outer_planes_before_relaxing": "HfC, HfC at 2.3 Å", "on_the_relaxed_bare_face": "each element's outermost atom lies at a depth of 0.0 Å for C and 0.0 Å for Hf", "bare_work_function_eV": 3.97}, "film": {"formula": "ZrSi2", "space_group": "Cmcm", "lattice_lengths_A": [3.682, 14.811, 3.664], "face": "(010)", "cells_in_the_ending": 1, "outer_planes_before_relaxing": "Si, Zr at 0.8 Å, Si₂ at 2.9 Å", "on_the_relaxed_bare_face": "each element's outermost atom lies at a depth of 0.0 Å for Si and 0.5 Å for Zr", "note": "The lattice lengths are the unstrained crystal's, and the bare levels the strained film's.", "bare_work_function_eV": 4.3}, "fit": "4 cells of ZrSi₂(010) on 5 of HfC(100), with [100] along [01-3], in 53.6 Å² and 98 atoms; the film is strained by −0.1% and −0.5% in the plane and +0.4% along its normal", "values": {"work_of_separation_J_per_m2": 2.36, "shortest_distance_across_A": 1.89, "contact_potential_eV": 0.33}, "standard_errors": {}, "definitions": {"work_of_separation_J_per_m2": "The energy to part the interface into two relaxed slabs, with the film still strained.", "shortest_distance_across_A": "The shortest distance between an atom of the substrate and one of the film.", "contact_potential_eV": "The film's work function less the substrate's, on the bare faces that join."}, "search": ["the learned potential PET-MAD, with D3's dispersion, relaxed 30 placings of 3 pairs of endings, and has a work of separation of 2.59 J/m² for this one", "HfC ends, before relaxing and in one cell of its face, in HfC, HfC at 2.3 Å", "ZrSi₂ ends, before relaxing and in one cell of its face, in Si, Zr at 0.8 Å, Si₂ at 2.9 Å"], "other_endings": ["in the same DFT with ZrSi₂ ending in Si₂, Zr at 2.1 Å, Si at 2.9 Å, which ranks 0.15 J/m² behind: contact potential +1.45 eV and work of separation 2.34 J/m², with a bare work function of 5.42 eV for ZrSi₂ and Si–C nearest across (its joined cell's furthest atom, of Si, moved 1.06 Å)", "in the same DFT with ZrSi₂ ending in Zr, Si at 0.8 Å, Si at 2.3 Å, which ranks 0.19 J/m² behind: contact potential −0.56 eV and work of separation 2.30 J/m², with a bare work function of 3.42 eV for ZrSi₂ and Zr–C nearest across (its joined cell's furthest atom, of Si, moved 0.26 Å)"], "bonding": "shortest distance across 1.89 Å (Si–C, the film's atom first); contacts within 1.17 times their covalent radii and 0.7 Å of both atoms' shortest: Si–C 5.6 per nm² at 1.89–2.14 Å, Si–Hf 9.3 per nm² at 2.64–2.87 Å, Zr–C 3.7 per nm² at 2.75–2.93 Å, Zr–Hf 7.5 per nm² at 3.18–3.24 Å", "structure": {"cell_A": [[3.275, 6.551, 0.0], [-6.551, 3.275, 0.0], [0.0, 0.0, 38.4]], "symbols": "Hf C Hf C Hf C Hf C Hf C Hf C Hf C Hf C Hf C Hf C Hf C Hf C Hf C Hf C Hf C Hf C Hf C Hf C Hf C Hf C Hf C Hf C Hf C Hf C Hf C Si Zr Si Si Zr Si Si Zr Si Si Zr Si Si Zr Si Si Zr Si Si Zr Si Si Zr Si Si Zr Si Si Zr Si Si Zr Si Si Zr Si Si Zr Si Si Zr Si Si Zr Si Si Zr Si", "substrate_atoms": 50, "positions_from_the_learned_potential_A": [[-3.28, 3.28, 7.12], [-1.64, 4.91, 7.04], [-1.64, 4.91, 9.37], [-3.28, 3.27, 9.32], [-3.28, 3.28, 11.65], [-1.64, 4.91, 11.65], [-1.64, 4.93, 13.9], [-3.28, 3.26, 13.94], [-3.22, 3.32, 16.12], [-1.63, 4.95, 16.11], [-3.28, 6.55, 7.12], [-1.64, 8.19, 7.04], [-1.64, 8.19, 9.37], [-3.28, 6.55, 9.32], [-3.28, 6.55, 11.65], [-1.64, 8.19, 11.65], [-1.65, 8.21, 13.94], [-3.29, 6.57, 13.97], [-3.31, 6.52, 16.17], [-1.61, 8.16, 16.55], [3.27, 6.55, 7.12], [-4.91, 4.91, 7.04], [-4.91, 4.91, 9.37], [3.27, 6.55, 9.32], [0.0, 0.0, 11.65], [-4.91, 4.91, 11.65], [-4.92, 4.89, 13.95], [-3.28, 9.8, 14.04], [0.0, 0.05, 16.37], [-4.87, 4.86, 16.3], [-0.0, 3.28, 7.12], [1.64, 4.91, 7.04], [1.64, 4.91, 9.37], [-0.0, 3.27, 9.32], [-0.0, 3.28, 11.65], [1.64, 4.91, 11.65], [1.66, 4.92, 13.93], [0.01, 3.28, 13.93], [-0.04, 3.27, 16.09], [1.56, 4.87, 16.51], [-0.0, 6.55, 7.12], [-1.64, 1.63, 7.04], [-1.64, 1.64, 9.37], [-0.0, 6.55, 9.32], [-0.0, 6.55, 11.65], [-1.64, 1.64, 11.65], [-1.63, 1.62, 13.94], [0.01, 6.56, 13.97], [-0.01, 6.57, 16.16], [-1.59, 1.7, 16.3], [-1.92, 1.04, 31.36], [-1.1, 6.77, 30.76], [-3.56, 1.86, 28.64], [0.54, 5.95, 28.65], [-1.92, 1.04, 26.5], [-1.1, 6.77, 25.69], [-1.1, 2.67, 24.15], [-3.56, 1.85, 23.34], [-2.75, 3.51, 21.14], [-1.93, 1.07, 21.24], [0.57, 5.96, 19.19], [-0.44, 8.34, 18.22], [-0.29, 4.31, 31.36], [-2.74, 3.49, 30.76], [-1.92, 5.13, 28.64], [-1.1, 2.68, 28.65], [-0.28, 4.31, 26.5], [-2.74, 3.49, 25.69], [0.54, 5.95, 24.15], [-1.92, 5.13, 23.34], [-1.11, 6.76, 21.23], [-0.3, 4.29, 21.18], [-1.17, 2.61, 18.98], [-1.75, 5.08, 17.99], [-5.2, 2.67, 31.36], [2.17, 5.13, 30.76], [-0.28, 0.22, 28.64], [-2.74, 7.59, 28.65], [-5.19, 2.68, 26.5], [2.18, 5.13, 25.69], [-4.38, 4.31, 24.15], [-0.28, 0.22, 23.34], [0.55, 1.88, 21.17], [-5.17, 2.69, 21.2], [-2.7, 7.55, 19.12], [-0.2, 0.21, 19.19], [-3.56, 5.95, 31.36], [0.53, 1.86, 30.76], [1.36, 3.5, 28.64], [-4.38, 4.31, 28.65], [-3.56, 5.95, 26.5], [0.54, 1.86, 25.69], [-2.74, 7.59, 24.15], [1.36, 3.49, 23.34], [2.18, 5.11, 21.25], [-3.55, 5.93, 21.19], [-4.34, 4.44, 18.91], [1.42, 3.72, 18.22]], "relaxed_positions_A": [[-3.28, 3.28, 7.12], [-1.64, 4.91, 7.04], [-1.64, 4.91, 9.37], [-3.28, 3.27, 9.32], [-3.28, 3.28, 11.65], [-1.64, 4.91, 11.65], [-1.64, 4.93, 13.93], [-3.28, 3.27, 13.96], [-3.23, 3.32, 16.16], [-1.64, 4.95, 16.14], [-3.28, 6.55, 7.12], [-1.64, 8.19, 7.04], [-1.64, 8.19, 9.37], [-3.28, 6.55, 9.32], [-3.28, 6.55, 11.65], [-1.64, 8.19, 11.65], [-1.64, 8.21, 13.93], [-3.29, 6.57, 13.99], [-3.3, 6.52, 16.2], [-1.61, 8.16, 16.52], [3.27, 6.55, 7.12], [-4.91, 4.91, 7.04], [-4.91, 4.91, 9.37], [3.27, 6.55, 9.32], [0.0, 0.0, 11.65], [-4.91, 4.91, 11.65], [-4.92, 4.9, 13.95], [-3.27, 9.81, 14.06], [0.01, 0.03, 16.35], [-4.87, 4.86, 16.32], [-0.0, 3.28, 7.12], [1.64, 4.91, 7.04], [1.64, 4.91, 9.37], [-0.0, 3.27, 9.32], [0.0, 3.28, 11.65], [1.64, 4.91, 11.65], [1.65, 4.91, 13.92], [0.01, 3.27, 13.96], [-0.04, 3.27, 16.14], [1.57, 4.88, 16.53], [-0.0, 6.55, 7.12], [-1.64, 1.63, 7.04], [-1.64, 1.64, 9.37], [-0.0, 6.55, 9.32], [0.0, 6.55, 11.65], [-1.64, 1.64, 11.65], [-1.64, 1.63, 13.95], [0.01, 6.56, 13.99], [-0.02, 6.57, 16.19], [-1.59, 1.69, 16.3], [-1.94, 1.02, 31.47], [-1.12, 6.75, 30.86], [-3.57, 1.84, 28.75], [0.53, 5.94, 28.75], [-1.93, 1.02, 26.6], [-1.11, 6.76, 25.79], [-1.11, 2.66, 24.25], [-3.57, 1.84, 23.45], [-2.75, 3.49, 21.21], [-1.94, 1.05, 21.3], [0.57, 5.93, 19.25], [-0.44, 8.33, 18.29], [-0.3, 4.3, 31.47], [-2.75, 3.48, 30.86], [-1.93, 5.12, 28.75], [-1.11, 2.66, 28.75], [-0.29, 4.3, 26.6], [-2.75, 3.48, 25.79], [0.53, 5.94, 24.25], [-1.93, 5.12, 23.45], [-1.12, 6.74, 21.29], [-0.31, 4.29, 21.24], [-1.18, 2.59, 19.06], [-1.77, 5.04, 18.03], [-5.21, 2.66, 31.47], [2.16, 5.12, 30.86], [-0.29, 0.21, 28.75], [-2.75, 7.58, 28.75], [-5.21, 2.66, 26.6], [2.16, 5.12, 25.79], [-4.39, 4.3, 24.25], [-0.29, 0.2, 23.45], [0.53, 1.85, 21.26], [-5.2, 2.67, 21.29], [-2.71, 7.54, 19.21], [-0.22, 0.2, 19.21], [-3.57, 5.94, 31.47], [0.52, 1.84, 30.86], [1.35, 3.48, 28.75], [-4.39, 4.3, 28.75], [-3.57, 5.94, 26.6], [0.53, 1.84, 25.79], [-2.75, 7.57, 24.25], [1.34, 3.48, 23.45], [2.15, 5.11, 21.34], [-3.57, 5.92, 21.25], [-4.36, 4.41, 18.99], [1.43, 3.69, 18.29]], "largest_force_eV_per_A": 0.031}, "run_times": ["structure search with the learned potential PET-MAD and D3 (98 atoms): 106 s on 16 vCPUs (AMD EPYC).", "r²SCAN+rVV10 relaxation of a slab in our DFT code, 7 runs (48 to 98 atoms): 39 to 190 s each on 16 vCPUs (AMD EPYC, Intel Xeon).", "r²SCAN+rVV10 single point of a slab in our DFT code, 7 runs (48 to 98 atoms): 18 to 170 s each on 16 vCPUs (AMD EPYC)."]}